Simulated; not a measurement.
{"formula": "Cs3PtO4", "space_group": "I4/mmm", "property": "relaxed structure and formation energy", "method": {"name": "r²SCAN", "program": "dft", "known_error": "On oxides and halides in our tests, it missed measured formation enthalpies by 0.07 eV per atom and volumes by 1% on average. Its competing phases and elements may have used any of our builds. Put on one zero, their energies agreed within 0.13 meV per atom in nine of ten, but about one magnetic run in fifty ended in another state."}, "notes": ["A learned potential took the relaxation's first steps, and DFT finished it. No distortion of lower symmetry was looked for, except any that an order of spins or orbitals brings, so the crystal may be unstable against one.", "The values with spin–orbit coupling rest on a further run, with no atom moved and the spins started along c. All the others leave it out.", "The hull is built from a list of measured and predicted phases of these elements, in the same method. Most of those were relaxed by a learned potential and then loosely by DFT, which in a few left the potential's cell as it was.", "In our tests the cohesive energies of 22 transition metals missed by 0.4 eV per atom on average, and a compound carries its elements' errors in proportion.", "A label such as Cs1 counts that element's sites, in the structure's order.", "The formation energy is relative to bcc Cs, fcc Pt and O₂ molecules.", "Our list of phases has no other structure of this formula, so none was compared.", "Its gap is called direct or indirect in the zone of the magnetic cell, which is twice as large as the crystal's primitive cell and folds its bands.", "The magnetic orders were compared without spin–orbit coupling, which is strong on Pt, and can change which is lowest.", "r²SCAN can choose the wrong magnetic order, or give one to a crystal that really has none."], "caution": "Some of these results are doubtful; see the notes after them.", "structure": {"cell": {"a": 6.858, "c": 7.839}, "sites": [["Cs", "2a", 0, 0, 0], ["Cs", "4d", 0, 0.5, 0.25], ["Pt", "2b", 0, 0, 0.5], ["O", "8h", 0.3055, 0.3055, 0]], "relaxed_in": "r²SCAN", "before_relaxation": {"source": "a calculated one from the Alexandria database", "space_group": "I4/mmm", "cell": {"a": 6.941, "c": 8.04}, "sites": [["Cs", "2a", 0, 0, 0], ["Cs", "4d", 0, 0.5, 0.25], ["Pt", "2b", 0, 0, 0.5], ["O", "8h", 0.3046, 0.3046, 0]]}}, "values": {"formation_energy_eV_per_atom": -1.209, "energy_above_hull_meV_per_atom": 0, "cohesive_energy_eV_per_atom": 3.6, "band_gap_eV": 0.88, "gap_is_direct": false, "least_direct_gap_eV": 0.93, "density_g_per_cm3": 5.93, "volume_Å3_per_atom": 23.04, "magnetic_order": "antiferromagnetic", "kind_of_order_is_decided_in_this_method": true, "net_moment_μB_per_formula_unit": 0.0, "formation_energy_with_spin_orbit_eV_per_atom": -1.218, "band_gap_with_spin_orbit_eV": 0.79, "dimensions_of_bonding": 3, "is_polar": false, "nearest_neighbours_Å": {"Pt–O": 1.89, "Cs–O": 2.96}, "neighbours": {"Cs1": "4 O at 2.96 Å [CsO₄ square]", "Cs2": "8 O at 3.16 Å", "Pt": "4 O at 1.89 Å [PtO₄ square]", "O": "1 Pt at 1.89 Å and 5 Cs (1 at 2.96 and 4 at 3.16 Å)"}, "shortest_distances_of_other_pairs_Å": {"Cs–Cs": 3.92, "Cs–Pt": 3.92}, "lowest_mixture_of_other_formulas": [{"formula": "Cs4PtO4", "space_group": "C2/m", "share_of_atoms": 0.45, "formation_energy_eV_per_atom": -1.22, "structure_is_by_analogy": true}, {"formula": "Cs4Pt3O6", "space_group": "C2/m", "share_of_atoms": 0.325, "formation_energy_eV_per_atom": -1.165, "structure_is_by_analogy": true}, {"formula": "CsO2", "space_group": "C2/c", "share_of_atoms": 0.225, "formation_energy_eV_per_atom": -0.957, "structure_is_from": "our own calculations"}], "energy_above_that_mixture_meV_per_atom": -66}, "notes_on_the_results": {"notes": ["The relaxed crystal is itself among the listed phases, one from Alexandria.", "Without a U, the gap in r²SCAN of a compound with moments on an open d shell can be several times too narrow."]}, "run_times": {"relaxation_and_ground_state": ["The learned potential PET-MAD, first guess at the structure, which DFT may not use (8 atoms): 11 s on 4 vCPUs (AMD EPYC).", "r²SCAN single point, 10 runs: from 6 s (8 atoms, 5×5×5 k-mesh, light settings) to 20 s (16 atoms, 96 k-points, spin-polarised) on 4 vCPUs, summing to 2.3 min.", "r²SCAN single point (16 atoms, 64 k-points, spin-polarised, light settings): 7 s on 16 vCPUs (AMD EPYC).", "r²SCAN relaxation (8 atoms, 5×5×5 k-mesh, spin-polarised, 5 steps): 6 s on 16 vCPUs (Intel Xeon).", "r²SCAN single point with band energies, 2 runs (16 atoms, 96 k-points, spin-polarised): 11 s (bands at 12 k-points) and 16 s (bands at 59 k-points) on 16 vCPUs (AMD EPYC).", "r²SCAN single point with band energies (16 atoms, 36 k-points, bands at 12 k-points, spin-polarised): 21 s on 4 vCPUs (AMD EPYC).", "r²SCAN+SOC single point with band energies (16 atoms, 36 k-points, bands at 12 k-points): 16 s on 16 vCPUs (AMD EPYC).", "Together these used 26 vCPU-minutes."]}}